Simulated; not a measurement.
{"material": "amorphous SiO₂/largely crystalline HfO₂ with an oxide layer of 50% V and 50% Zr", "family": "dipole layers between amorphous silica and largely crystalline hafnia", "design": {"dopant": "V", "codopant": "Zr", "share": 50}, "added_cations_1e14_per_cm2": {"V": 3.63, "Zr": 3.63}, "method": "Learned potentials made this structure. NEP89 quenched the two films, and PET-MAD relaxed them, and then, with every mass set to 25 u, melted the middle of the stack at 5000 K, held it at 3200 K for 4.5 ps, cooled it to 1400 K in 9 ps and then to 100 K, and relaxed it. r²SCAN at 500 eV (PAW, Γ point, dipole correction) then relaxed it for up to 12 steps, towards 0.12 eV/Å. Atoms tagged 0 stayed where the potentials put them, and those tagged 2 moved as one body. The undoped stacks' and crystalline oxides' values were calculated beforehand in the DFT code, with the same PAW files. A threshold shift is the vacuum step of a blank, which is the same stack with a layer of HfO₂, less this stack's.", "check_against_measurements": "This method missed its check: for six elements, differences between mean shifts were 0.32 V off, where 0.25 was allowed and predicting no change gives 0.44. That supports a large change's direction, and not its size. The other quantities are unchecked. No measured shift was compared for V. No measured shift was compared for Zr.", "limits": "There is no silicon channel, gate metal or fixed charge, and the layer was put at the interface by hand. The potentials have no explicit long-range electrostatics. PET-MAD's energies favour large dipoles more than r²SCAN's do, so it probably exaggerates differences between layers. The slab's free faces can set its gap. The melt's height is fixed by an assumed volume for each oxide, which the added thickness mostly repeats.", "note": "This is one small glass. Its step scatters from glass to glass by 0.6 to 1.2 V, depending on the layer, so only the mean of many is a prediction. A state's shares are as the DFT code divides it among the atoms, and another division would give other shares.", "zero_of_the_shifts": "The blank only adds HfO₂ to HfO₂, which should shift nothing, yet its vacuum step lies 0.26 ± 0.05 V from that of the stack with no layer, for an unknown cause. So the zero of these shifts is unsure by about that much, and those from the blank were mostly more negative than the measured ones. This layer's mean shift is negative from the blank and positive from the stack with no layer, so the calculation doesn't show which way it moves a threshold.", "threshold_shift_of_all_cells_V": {"mean": -0.211, "standard_error": 0.069, "cells": 127, "mean_from_the_stack_with_no_layer": 0.052}, "r2SCAN": {"vacuum_step_hafnia_less_silica_eV": -0.732, "slab_gap_eV": 1.571, "highest_filled_state_shares": {"Si": 0.0, "O": 0.95, "Hf": 0.05, "Zr": 0.0, "V": 0.0}, "lowest_empty_state_shares": {"Si": 0.01, "O": 0.27, "Hf": 0.0, "Zr": 0.02, "V": 0.7}, "threshold_shift_V": -1.41, "largest_force_left_eV_per_angstrom": 0.089, "dopants": {"V": {"effective_coordination_number": 3.97, "oxygen_bond_angstrom": 1.741, "share_of_its_oxygens_on_Si": 0.38, "share_of_its_oxygens_on_Hf": 0.38}, "Zr": {"effective_coordination_number": 4.34, "oxygen_bond_angstrom": 2.028, "share_of_its_oxygens_on_Si": 0.28, "share_of_its_oxygens_on_Hf": 0.44}}, "Si_O_Si_bridges": 43, "oxygens_on_one_Si": 10, "O_O_bonds": 0}, "structure_from_the_learned_potentials": {"cell_angstrom": [10.5, 10.5, 30.0], "elements": "Si Si O O O Si O Si Si O O Si O O Si O O O O O O Si O O Si Si Si Si O O O Si O O O O Si O Si O O O O O Si O O O Si O O Si O Si O O Si O O O Si O Si O O O O O Si O Si O Hf O Hf O O O O O O O O O Hf Hf Hf Hf O O O O O O O Hf Hf Hf O O O O O Hf Hf O O O O Hf O Hf O O O Hf O Hf Hf O Hf O O Hf O O O O Hf Hf Hf O Hf O O O O O Hf O Hf O O O O O O O O O O O O Zr Zr V O V O Zr O O O O O V O V Zr O", "tags": "11010011101110000100101101000010011000100000001101111100010111110011101111111111112121212122211211222122222122221212212212121221212111212111122211111111111111111111111111", "positions_angstrom": [[0.924, 7.309, 13.699], [5.657, 7.465, 9.71], [6.332, 1.3, 5.426], [3.634, 4.44, 11.95], [5.314, 8.679, 8.633], [4.929, 1.329, 6.279], [4.328, 2.152, 12.974], [7.379, 2.985, 10.376], [0.114, 1.617, 13.079], [9.841, 3.925, 7.153], [5.674, 2.922, 10.655], [7.851, 3.007, 13.259], [1.014, 3.932, 11.64], [1.359, 10.039, 5.672], [8.41, 9.022, 7.62], [3.289, 8.158, 5.853], [5.456, 6.79, 6.649], [7.857, 3.661, 11.783], [3.045, 9.826, 7.865], [9.927, 9.384, 7.191], [4.512, 6.451, 10.194], [8.284, 3.799, 7.614], [2.898, 2.384, 10.622], [5.909, 2.054, 15.745], [10.483, 0.13, 6.318], [9.345, 9.365, 13.061], [7.74, 1.018, 6.2], [6.879, 6.454, 7.344], [4.402, 2.863, 6.36], [0.426, 1.409, 7.188], [1.467, 2.206, 13.749], [3.821, 6.833, 6.632], [3.861, 0.31, 5.589], [5.859, 4.439, 16.919], [3.606, 6.564, 16.182], [8.003, 7.577, 7.015], [0.567, 2.962, 7.579], [3.082, 6.84, 8.11], [1.249, 2.655, 10.649], [7.867, 2.301, 7.187], [8.279, 9.181, 9.212], [9.19, 0.723, 5.446], [6.716, 6.516, 8.963], [3.444, 5.372, 6.005], [4.472, 10.071, 8.639], [1.948, 3.514, 7.005], [8.223, 1.558, 10.087], [4.062, 10.134, 10.245], [2.856, 9.693, 6.235], [10.378, 8.137, 12.769], [9.372, 2.575, 13.57], [3.392, 5.793, 9.267], [5.925, 8.212, 11.121], [5.946, 3.65, 15.485], [8.104, 3.951, 9.206], [0.556, 2.949, 9.197], [3.469, 4.04, 6.955], [0.404, 1.514, 11.464], [7.447, 10.14, 6.982], [8.218, 8.807, 14.098], [4.21, 2.941, 11.516], [2.089, 8.31, 14.222], [2.133, 5.089, 11.727], [1.694, 6.158, 12.84], [3.98, 4.497, 8.46], [5.157, 0.792, 7.813], [2.1, 5.652, 10.198], [6.435, 0.109, 10.521], [5.315, 9.714, 11.201], [7.414, 4.981, 6.919], [8.017, 10.429, 10.318], [8.697, 9.876, 11.665], [7.716, 6.286, 20.472], [0.851, 2.496, 18.864], [7.644, 1.201, 20.391], [4.125, 5.123, 18.59], [7.715, 10.252, 18.805], [2.39, 2.577, 20.914], [4.138, 2.589, 18.968], [0.083, 6.684, 14.95], [1.812, 1.483, 16.274], [9.386, 0.015, 20.688], [2.428, 9.538, 24.566], [7.67, 7.707, 19.064], [2.426, 2.854, 23.04], [2.458, 3.805, 19.249], [5.926, 8.103, 23.046], [9.419, 8.956, 19.24], [4.177, 6.699, 22.56], [5.966, 2.595, 20.875], [9.428, 9.534, 24.57], [7.676, 9.221, 22.753], [2.426, 1.478, 24.513], [9.448, 7.821, 20.931], [4.336, 10.291, 18.871], [4.179, 0.188, 24.138], [2.564, 9.051, 19.074], [9.627, 4.022, 18.919], [2.427, 6.728, 24.515], [0.677, 9.221, 22.75], [0.68, 6.7, 22.559], [6.951, 2.085, 18.565], [0.676, 3.971, 22.747], [5.927, 2.854, 23.04], [7.678, 0.187, 24.139], [2.424, 4.286, 24.567], [7.675, 6.701, 22.56], [5.425, 8.014, 14.728], [4.176, 1.45, 22.556], [7.677, 5.438, 24.139], [0.679, 1.449, 22.554], [9.427, 2.854, 23.04], [7.705, 4.693, 19.08], [5.928, 4.282, 24.569], [5.989, 0.012, 20.707], [4.176, 5.438, 24.141], [7.678, 1.45, 22.556], [5.958, 9.012, 19.263], [0.678, 5.437, 24.138], [9.427, 6.724, 24.513], [0.598, 1.178, 20.432], [4.177, 3.972, 22.752], [2.529, 7.841, 20.9], [9.427, 8.104, 23.044], [2.354, 0.08, 20.434], [4.18, 9.224, 22.749], [9.427, 1.474, 24.509], [9.537, 5.362, 20.62], [2.428, 8.104, 23.043], [4.204, 1.161, 20.399], [0.678, 0.188, 24.136], [5.835, 5.283, 20.566], [4.194, 6.486, 20.465], [0.766, 7.942, 19.1], [5.926, 9.532, 24.574], [0.339, 10.48, 18.645], [9.428, 4.284, 24.567], [2.56, 5.271, 20.689], [5.891, 3.802, 19.108], [9.346, 2.591, 20.609], [0.77, 6.456, 20.46], [5.928, 1.472, 24.507], [7.678, 3.972, 22.75], [5.924, 6.723, 24.515], [2.539, 9.101, 17.052], [6.371, 9.167, 16.946], [5.106, 10.034, 12.76], [6.887, 1.677, 13.157], [7.143, 3.949, 14.411], [8.909, 0.441, 16.325], [4.395, 4.034, 15.051], [10.229, 0.125, 13.613], [3.947, 0.395, 14.915], [2.983, 2.252, 14.962], [7.156, 0.714, 16.968], [9.397, 6.883, 16.295], [0.876, 5.067, 18.906], [5.555, 0.775, 13.899], [4.244, 7.801, 18.93], [0.057, 1.33, 17.14], [7.63, 6.954, 15.823], [9.576, 8.305, 17.125], [6.555, 10.388, 14.918], [9.335, 2.851, 17.326], [9.475, 5.626, 17.318], [6.889, 8.448, 15.353], [5.89, 7.818, 20.934], [3.95, 5.046, 16.735], [3.481, 8.781, 15.469], [2.618, 4.016, 16.825]]}, "structure_after_r2SCAN": {"cell_angstrom": [10.5, 10.5, 30.0], "elements": "Si Si O O O Si O Si Si O O Si O O Si O O O O O O Si O O Si Si Si Si O O O Si O O O O Si O Si O O O O O Si O O O Si O O Si O Si O O Si O O O Si O Si O O O O O Si O Si O Hf O Hf O O O O O O O O O Hf Hf Hf Hf O O O O O O O Hf Hf Hf O O O O O Hf Hf O O O O Hf O Hf O O O Hf O Hf Hf O Hf O O Hf O O O O Hf Hf Hf O Hf O O O O O Hf O Hf O O O O O O O O O O O O Zr Zr V O V O Zr O O O O O V O V Zr O", "tags": "11010011101110000100101101000010011000100000001101111100010111110011101111111111112121212122211211222122222122221212212212121221212111212111122211111111111111111111111111", "positions_angstrom": [[1.307, 7.314, 13.578], [5.665, 7.468, 9.709], [6.332, 1.3, 5.426], [3.793, 4.369, 11.832], [5.314, 8.679, 8.633], [4.929, 1.329, 6.279], [4.497, 2.079, 12.843], [7.485, 2.926, 10.337], [0.426, 1.534, 13.004], [9.841, 3.925, 7.153], [5.808, 2.867, 10.568], [8.158, 2.95, 13.15], [1.171, 3.84, 11.628], [1.359, 10.039, 5.672], [8.41, 9.022, 7.62], [3.289, 8.158, 5.853], [5.456, 6.79, 6.649], [8.063, 3.608, 11.692], [3.045, 9.826, 7.865], [9.927, 9.384, 7.191], [4.503, 6.476, 10.188], [8.284, 3.799, 7.614], [3.036, 2.367, 10.472], [6.373, 2.016, 15.61], [10.483, 0.13, 6.318], [9.728, 9.31, 12.928], [7.74, 1.018, 6.2], [6.879, 6.454, 7.344], [4.402, 2.863, 6.36], [0.426, 1.409, 7.188], [1.728, 2.172, 13.715], [3.821, 6.833, 6.632], [3.861, 0.31, 5.589], [6.327, 4.413, 16.761], [4.053, 6.503, 15.973], [8.003, 7.577, 7.015], [0.567, 2.962, 7.579], [3.082, 6.84, 8.11], [1.388, 2.61, 10.572], [7.867, 2.301, 7.187], [8.279, 9.181, 9.212], [9.19, 0.723, 5.446], [6.716, 6.516, 8.963], [3.444, 5.372, 6.005], [4.472, 10.071, 8.639], [1.948, 3.514, 7.005], [8.326, 1.512, 9.997], [4.208, 10.203, 10.26], [2.856, 9.693, 6.235], [10.773, 8.104, 12.607], [9.653, 2.457, 13.421], [3.405, 5.794, 9.259], [5.974, 8.19, 11.112], [6.406, 3.61, 15.346], [8.104, 3.951, 9.206], [0.556, 2.949, 9.197], [3.469, 4.04, 6.955], [0.672, 1.399, 11.389], [7.447, 10.14, 6.982], [8.623, 8.707, 13.957], [4.349, 2.869, 11.408], [2.518, 8.304, 14.012], [2.286, 4.998, 11.679], [1.989, 6.065, 12.818], [3.98, 4.497, 8.46], [5.157, 0.792, 7.813], [2.121, 5.6, 10.176], [6.628, 0.089, 10.784], [5.408, 9.701, 11.257], [7.414, 4.981, 6.919], [8.156, 10.406, 10.344], [9.046, 9.869, 11.57], [8.272, 6.213, 20.246], [1.376, 2.458, 18.659], [8.192, 1.127, 20.178], [4.589, 5.091, 18.36], [8.233, 10.185, 18.598], [2.956, 2.486, 20.68], [4.695, 2.542, 18.742], [0.494, 6.729, 14.856], [2.324, 1.369, 16.167], [9.923, -0.064, 20.503], [2.99, 9.451, 24.332], [8.211, 7.642, 18.85], [2.988, 2.767, 22.806], [2.991, 3.734, 19.044], [6.488, 8.016, 22.812], [9.955, 8.919, 19.023], [4.738, 6.612, 22.326], [6.527, 2.518, 20.635], [9.99, 9.447, 24.336], [8.238, 9.134, 22.519], [2.988, 1.391, 24.279], [10.01, 7.743, 20.69], [4.914, 10.245, 18.624], [4.74, 0.102, 23.904], [3.15, 8.974, 18.83], [10.199, 3.988, 18.712], [2.989, 6.641, 24.281], [1.238, 9.134, 22.516], [1.241, 6.613, 22.325], [7.546, 2.047, 18.327], [1.238, 3.884, 22.513], [6.488, 2.768, 22.806], [8.24, 0.1, 23.905], [2.986, 4.199, 24.333], [8.237, 6.614, 22.326], [5.871, 7.872, 14.55], [4.737, 1.363, 22.322], [8.239, 5.351, 23.905], [1.241, 1.362, 22.32], [9.989, 2.767, 22.806], [8.259, 4.621, 18.879], [6.49, 4.196, 24.335], [6.528, -0.058, 20.496], [4.738, 5.351, 23.907], [8.24, 1.363, 22.322], [6.512, 8.932, 19.069], [1.239, 5.35, 23.904], [9.989, 6.638, 24.279], [1.128, 1.107, 20.197], [4.739, 3.885, 22.518], [3.084, 7.773, 20.65], [9.989, 8.017, 22.81], [2.892, 0.014, 20.142], [4.742, 9.137, 22.515], [9.989, 1.387, 24.275], [10.106, 5.302, 20.403], [2.99, 8.017, 22.809], [4.75, 1.097, 20.163], [1.24, 0.102, 23.902], [6.368, 5.21, 20.326], [4.731, 6.408, 20.244], [1.312, 7.932, 18.851], [6.488, 9.445, 24.34], [0.763, 10.494, 18.404], [9.989, 4.197, 24.333], [3.106, 5.192, 20.492], [6.449, 3.742, 18.891], [9.892, 2.514, 20.377], [1.319, 6.42, 20.217], [6.49, 1.385, 24.273], [8.239, 3.885, 22.516], [6.486, 6.636, 24.281], [3.083, 9.03, 16.809], [6.863, 9.059, 16.759], [5.128, 9.939, 12.82], [7.106, 1.692, 13.078], [7.608, 3.948, 14.317], [9.297, 0.553, 16.105], [4.888, 4.02, 14.865], [10.6, 0.036, 13.549], [4.385, 0.48, 14.931], [3.321, 2.325, 14.846], [7.563, 0.641, 16.789], [9.827, 6.919, 16.185], [1.455, 5.035, 18.677], [5.845, 0.719, 13.853], [4.809, 7.733, 18.702], [0.519, 1.351, 16.903], [8.071, 6.838, 15.69], [9.988, 8.408, 16.893], [6.913, 10.274, 14.707], [9.995, 3.003, 17.006], [10.0, 5.757, 17.298], [7.327, 8.32, 15.192], [6.444, 7.727, 20.711], [4.414, 5.004, 16.537], [3.968, 8.755, 15.202], [3.096, 3.911, 16.563]]}, "run_times": ["melt and quench of 2 cells with the learned potential PET-MAD, 64 runs (170 atoms): 2,926 to 6,431 s each on 4 vCPUs (AMD EPYC, Intel Xeon).", "r²SCAN relaxation, 128 runs (170 atoms): 110 to 1,240 s each on 16 vCPUs (AMD EPYC, Intel Xeon).", "HSE06 single point, 3 runs (170 atoms): 637 to 2,384 s each on 16 vCPUs (AMD EPYC, Intel Xeon)."]}